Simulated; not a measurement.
{"formula": "Fe4O4(AsO4)3", "space_group": "P-43m", "property": "band gap and magnetic moments under pressure", "method": {"name": "r²SCAN+U (U = 2.5 eV on Fe), from cells of slightly less and more volume with the shape and atoms relaxed, at 0 K", "program": "dft", "known_error": "In our tests of r²SCAN on nine mostly stiff crystals without moments, the gap's dE/d ln V was on average 1.0 eV from the measured one and its dE/dP 7 meV per GPa, though a soft crystal's error per GPa can be many times that, and those tests say nothing of a magnet's slopes."}, "notes": ["The remaining notes are on the crystal's structure and ground state.", "In our tests on oxides, the gap in r²SCAN with a U missed measured ones by 0.5 eV on average, and was about as often too wide as too narrow.", "r²SCAN+U can choose the wrong magnetic order, or give one to a crystal that really has none."], "caution": "Some of these results are doubtful; see the notes after them.", "values": {"gap_slope_with_pressure_meV_per_GPa": 11.3, "gap_slope_with_log_volume_eV": -0.48, "least_direct_gap_slope_with_log_volume_eV": -0.57, "log_moment_slope_with_log_volume": 0.24, "hydrostatic_bulk_modulus_GPa": 42.3}, "structure": {"cell": {"a": 7.781}, "sites": [["Fe", "4e", 0.3634, 0.3634, 0.3634], ["As", "3c", 0, 0.5, 0.5], ["O", "4e", 0.6137, 0.6137, 0.6137], ["O", "12i", 0.3736, 0.3736, 0.1232]], "relaxed_in": "r²SCAN+U (U = 2.5 eV on Fe)", "starting_structure": "a calculated one from the Alexandria database"}, "ground_state": {"method": "r²SCAN+U", "program": "dft", "energy_above_hull_meV_per_atom": 208, "band_gap_eV": 0.78, "magnetic_order": "antiferromagnetic"}, "notes_on_the_results": {"notes": ["With 2% less and more volume (steps of 0.02 in ln V), and the shape and atoms relaxed, in the same magnetic order, the pressure changes by +0.86 and −0.83 GPa, which is a bulk modulus of 42.3 GPa.", "The r²SCAN+U gap changes by +8 meV when squeezed and by −12 meV when stretched, so dE/d ln V is −0.48 eV and dE/dP is 11.3 meV per GPa.", "The least direct gap changes by +9 meV when squeezed and by −13 meV when stretched, so its dE/d ln V is −0.57 eV and its dE/dP is 13.4 meV per GPa.", "The integral of the spin density's size, which is 0.75 μB per atom, changes by −0.49% when squeezed and by +0.49% when stretched, so d ln m/d ln V is 0.24.", "A small strain leads to a lower energy, so the structure may be unstable, and these results are for it with its symmetry kept.", "A slope of under 1 eV in the volume is within the method's error, so even its sign is unsure."]}, "run_times": {"this_property": ["r²SCAN+U relaxation in a fixed cell, 3 runs (46 atoms, 4×4×4 k-mesh, spin-polarised): from 45 s (3 steps) to 69 s (5 steps) on 16 vCPUs (AMD EPYC), summing to 2.9 min.", "r²SCAN+U single point with band energies, 3 runs (46 atoms, 4×4×4 k-mesh, bands at 16 k-points, spin-polarised): 45 to 55 s each on 16 vCPUs (AMD EPYC), summing to 2.5 min.", "Together these used 86 vCPU-minutes."]}}